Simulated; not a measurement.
{"formula": "Hf2CuBi", "space_group": "P2_1/m", "property": "optical response and colour of a metal", "method": {"name": "r²SCAN", "program": "dft", "known_error": "In our tests on 21 metals, its reflectance near 633 nm missed the measured one by 4 percentage points in the median, but by 19 to 28 in copper, TiN and AuAl₂, and in an earlier test by 38 in VN."}, "notes": ["The spectrum is that of independent particles, without local fields or spin–orbit coupling. The free electrons' damping isn't calculated, but taken as 0.1 eV. The transitions between bands are smeared by 0.1 eV, and their lifetimes, which would smooth peaks and dips, are left out.", "A reflectance is a flat surface's at normal incidence, and the colour is that of its mirror reflection in daylight. They and ε are means over polarisations. The film is free-standing and has that mean ε, and the sunlight is AM1.5G. The sphere is far smaller than the wavelength, and a value for a range is a mean over photon energy.", "r²SCAN puts the filled d bands of Cu too high, so any transitions from them begin too low, in a true metal by some tenths of an eV.", "The lowest plasmon is taken as the first energy at which ε₁ rises through zero with an ε₂ under 2, or under 5 if that zero is sharp. The strongest peak of energy loss can lie far higher. Over 8 eV ε₁ often grazes zero, so the plasmon can be many eV wide, and another zero could have counted. Its energy hasn't been tested against measurement."], "values": {"unscreened_plasma_energy_of_free_electrons_eV": 3.34, "least_unscreened_plasma_energy_over_polarisations_eV": 1.88, "polarisation_of_plasmon_and_onset": "in the direction in which the crystal conducts best", "lowest_plasmon_eV": 15.93, "interband_onset_eV": null, "reflectance_percent": {"450 nm": 44, "550 nm": 44, "633 nm": 46, "650 nm": 45}, "permittivity_at_633_nm": {"ε1": 8.3, "ε2": 17}, "interband_ε2": {"0.5 eV": 30, "0.75 eV": 30, "1 eV": 23, "1.25 eV": 17, "1.5 eV": 15, "2 eV": 17, "3 eV": 14, "5 eV": 12}, "colour_CIELAB": {"L*": 72, "a*": 1, "b*": 0, "C*": 1}, "sunlight_absorbed_by_an_opaque_piece_percent": 51, "daylight_through_a_10_nm_film_percent": 28, "width_of_hyperbolic_range_eV": 0.0, "absorption_of_a_small_sphere_in_water_um2_per_um3": {"400 to 700 nm": 12, "700 to 1350 nm": 6.5}, "mean_interband_ε2_from_800_to_2500_nm": 23}, "structure": {"cell": {"a": 5.821, "b": 3.868, "c": 7.742, "beta": 108.39}, "sites": [["Hf", "2e", 0.166, 0.25, 0.4097], ["Hf", "2e", 0.777, 0.25, 0.9444], ["Cu", "2e", 0.1156, 0.25, 0.7808], ["Bi", "2e", 0.5972, 0.25, 0.282]], "relaxed_in": "r²SCAN", "starting_structure": "a calculated one from the Alexandria database"}, "ground_state": {"method": "r²SCAN", "program": "dft", "energy_above_hull_meV_per_atom": 74, "magnetic_order": "none"}, "notes_on_the_results": {"notes": ["The free electrons' plasma energy is 3.34 eV (4.4 along b, 3.2 at 13° from a and 1.9 at 32° from c). The plasmon is given for light polarised in the direction in which the crystal conducts best. That polarisation's ε₁ first rises through zero at 1.21 eV, but with an ε₂ of 11 that is too damped to count as a plasmon. The lowest zero that is sharp, or has little loss, is the plasmon at 15.93 eV.", "For light polarised in the direction in which the crystal conducts best, the ε₂ of the transitions between bands is already over 1 at 0.3 eV, the lowest energy that is looked at, so no onset is given. A clear window, in which it stays under 1 just above the plasmon, is looked for only where the plasmon lies under 5 eV.", "At 633 nm, depending on the polarisation, the reflectance runs from 44 to 48%, a contrast of 4 points.", "The absorption of a small sphere of it in water has no strong, clear peak between 0.5 and 5 eV, but rises to 42 μm² per μm³ by 5 eV. The sphere's plasmon needs ε₁ near −3.5 and a small ε₂.", "From 0.3 eV, the lowest energy that is looked at, to 1.21 eV, ε₁ is negative for one polarisation and positive for another, and that is the widest of several such stretches. But to count as hyperbolic it has to be larger in size than ε₂ in both, and no such range is 0.05 eV wide. Within that stretch it comes nearest at 0.52 eV, where ε is −52 + 35i along b and 27 + 41i at 45° from c."]}, "run_times": {"this_property": ["r²SCAN single point with independent-particle optics (8 atoms, 378 k-points, 189-point k-mesh for the optics, 156 bands, k·p interpolation between the k-points): 3.1 min on 4 vCPUs (Intel Xeon)."]}}